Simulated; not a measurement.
{"formula": "TiNb5Sb2", "space_group": "P-4m2", "property": "orbital make-up of the electronic states", "method": {"name": "r²SCAN, with Löwdin's projections of the states", "program": "our DFT code", "known_error": "In our tests on 61 crystals, our DFT code and VASP agreed within 0.05 eV on a centre and 1 point on a share nine times in ten, but another choice of orbitals often changes a share by 10 to 60% of itself, and typically moves a centre by 0.1 eV, or by 0.3 for an early metal's d and 0.7 for a metal's p."}, "notes": ["Our DFT code projects the states on free atoms' orbitals, made orthogonal by Löwdin's method, and our own script averages over energy, so counts and shares are approximate.", "A shell's centre is the mean energy of the middle 80% of its filled states, over all its element's atoms, and its marks are the means around their 10% and 90% points. Its count includes its share of the bonds, so a formally empty shell has one too.", "Energies are from the Fermi level, and states are counted down to −17 eV. A shell may have gaps between its marks, so its centre is a mean and needn't be a level. Weight in a distant band can pull a mark far out, and the centre too.", "Densities of states are of both spins, and are converged to about 5%, except beside narrow peaks and in dips. Those at the Fermi level are averaged over about 0.1 eV, so beside a steep edge they take in its tail.", "The rest of the states lies in shells that aren't named, such as most elements' outer s, or in no orbital, as between the atoms. Most metals' empty p shells aren't projected on, so their neighbours' counts and shares take in part of that weight.", "These states are calculated without spin–orbit coupling, which would split Sb 5p."], "values": {"filled_shells": {"Ti 3d": {"electrons_per_atom": 2.9, "centre_eV": -1.3, "lower_mark_eV": -3.8, "upper_mark_eV": -0.2}, "Nb 4d": {"electrons_per_atom": 4.4, "centre_eV": -1.84, "lower_mark_eV": -4.6, "upper_mark_eV": -0.3}, "Sb 5s": {"electrons_per_atom": 1.4, "centre_eV": -10.55, "lower_mark_eV": -11.0, "upper_mark_eV": -8.4}, "Sb 5p": {"electrons_per_atom": 3.4, "centre_eV": -4.14, "lower_mark_eV": -5.4, "upper_mark_eV": -1.7}}, "states_at_the_fermi_level_per_eV_per_atom": 0.97, "mean_states_per_eV_per_atom_in_ranges_from_the_fermi_level": {"−1.5 to 0 eV": 1.1, "−0.3 to 0 eV": 1.28, "0 to 0.3 eV": 0.52, "0 to 1.5 eV": 0.48}, "shares_at_the_fermi_level_percent": {"Nb 4d": 69, "Ti 3d": 20, "Sb 5p": 3, "Sb 5s": 1, "the rest": 8}, "states_at_the_fermi_level_per_eV_per_atom_of_its_element": {"Ti 3d": 1.51, "Nb 4d": 1.06, "Sb 5s": 0.02, "Sb 5p": 0.12}}, "structure": {"cell": {"a": 5.278, "c": 5.249}, "sites": [["Ti", "1a", 0, 0, 0], ["Nb", "1d", 0, 0, 0.5], ["Nb", "4k", 0.2497, 0.5, 0.2543], ["Sb", "2g", 0, 0.5, 0.7569]], "relaxed_in": "r²SCAN", "starting_structure": "a calculated one from the Open Quantum Materials Database"}, "ground_state": {"method": "r²SCAN", "program": "our DFT code", "energy_above_hull_meV_per_atom": 12, "magnetic_order": "none"}, "notes_on_the_results": {"notes": ["Within 1.5 eV of the Fermi level the density of states, per eV and atom and averaged over about 0.1 eV, is highest (1.45) at −0.35 eV. It stays above half of that from −2.38 to +0.08 eV, which reaches beyond those 1.5 eV. Within 1.5 eV of the Fermi level it is lowest (0.29) at +0.30 eV."]}, "run_times": {"this_property": ["Our DFT code, r²SCAN single point with density of states (8 atoms, 7×7×7 k-mesh, 13×13×13 k-mesh for the density of states): 23 s on 16 vCPUs (AMD EPYC)."]}}